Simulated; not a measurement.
{"formula": "FeGeIrO6", "space_group": "P-31c", "property": "magnetic ground state among collinear orders", "method": {"name": "r²SCAN+U (U = 2.5 eV on Fe)", "program": "The DFT code, and the DFT code for spin–orbit coupling, in r²SCAN's locally collinear form", "known_error": "On oxides and halides with a U in our tests, it told rightly whether a magnet has a net moment or is an antiferromagnet in 158 of 184, missed measured ordered moments by 0.3 μB on average, and gave an order to 10 of 11 that really have none. Its competing phases and elements may have used one too. Put on one zero, their energies agreed within 0.13 meV per atom in nine of ten, but about one magnetic run in fifty ended in another state."}, "notes": ["The moments are spins alone, and a site's is that within a sphere whose radius is about 0.4 of its atom's shortest bond. That holds only a third to three quarters of a 4d or 5d ion's spin.", "The values with spin–orbit coupling rest on a further run, with no atom moved and the spins started along c. All the others leave it out.", "The polarisation is averaged over about 0.1 eV.", "The magnetic orders were compared without spin–orbit coupling, which is strong on Ir, and can change which is lowest."], "caution": "Some of these results are doubtful; see the notes after them.", "structure": {"cell": {"a": 4.969, "c": 8.597}, "sites": [["Fe", "2b", 0, 0, 0], ["Ge", "2c", "1/3", "2/3", 0.25], ["Ir", "2d", "2/3", "1/3", 0.25], ["O", "12i", 0.0095, 0.3496, 0.131]], "relaxed_in": "r²SCAN+U (U = 2.5 eV on Fe)", "starting_structure": "a calculated one from the Alexandria database"}, "values": {"magnetic_order": "ferrimagnetic", "kind_of_order_is_decided_in_this_method": true, "net_moment_μB_per_formula_unit": 3.0, "magnetisation_T": 0.38, "site_moments_μB": {"Fe": 4.02, "Ir": -0.69, "O": -0.05}, "spin_polarisation_at_fermi_level_percent": 100, "whole_band_gap_of_the_insulating_spin_eV": 1.42, "with_spin_orbit": {"sizes_of_spin_moments_μB": {"Fe": 4.03, "Ir": 0.63}, "net_spin_moment_μB_per_formula_unit": 3.21}, "without_it_on_the_same_k_points": {"sizes_of_spin_moments_μB": {"Fe": 4.03, "Ir": 0.7}, "net_spin_moment_μB_per_formula_unit": 3.0}, "list_of_orders": [{"order": "the ground state's order (spins opposed in all of the Fe–Ir pairs at 3.60 Å, none of the Fe–Fe pairs at 4.32 Å and none of the Ir–Ir pairs at 5.19 Å)", "energy_meV_per_magnetic_atom": -51}, {"order": "spins opposed in half of the Fe–Ir pairs at 3.60 Å, all of the Fe–Fe pairs at 4.32 Å and all of the Ir–Ir pairs at 5.19 Å", "energy_meV_per_magnetic_atom": -36}, {"order": "spins opposed in half of the Fe–Ir pairs at 3.60 Å, none of the Fe–Fe pairs at 4.32 Å and all of the Ir–Ir pairs at 5.19 Å", "energy_meV_per_magnetic_atom": -31}, {"order": "parallel spins", "energy_meV_per_magnetic_atom": 0}]}, "ground_state": {"method": "r²SCAN+U", "program": "The DFT code, and the DFT code for spin–orbit coupling, in r²SCAN's locally collinear form", "energy_above_hull_meV_per_atom": 86}, "notes_on_the_results": {"notes": ["By their coarse meshes of k-points, the list's energies can be several meV off.", "Spins are opposed in all of the Fe–Ir pairs at 3.58 Å and in none of the Fe–Fe pairs at 4.30 Å.", "This is the lowest state found from ten collinear starts. The list's distances and energies, per Fe or Ir atom, are from rougher runs with fewer k-points, on the structure relaxed from parallel spins. With the two compared states relaxed and with the full k-points, this state lies 55 meV per Fe or Ir atom below parallel spins. The list leaves out further states, from −28 up.", "The Ir ions lie on a symmetry axis and, by a rough count from the net moment, may have their d level partly filled, and no run started from a Jahn–Teller distortion that alternates from ion to ion. So r²SCAN+U could have missed a gap that needs such a distortion, or an order of the orbitals or charges.", "The electrons with a U may settle in several states, and this is the lowest that a search found in this cell.", "It is a half-metal, with its gap in the minority spin.", "The crystal comes out as a metal with its U, which suits insulators: a U favours moments, and an order of charges or orbitals that would open a gap can be missed.", "Spin–orbit coupling takes the ground state's density of states at the Fermi level from 0.17 to 0.12 per eV per atom. The states vary steeply with energy near the Fermi level, so their average can be far from the density at that level itself.", "That build's U acts on slightly different orbitals, and its runs started from the ground state's moments, but not from its filling of the orbitals. Of the run without the coupling, the DFT code warned, as it usually does for a metal with a U, that a state with another order of spins, orbitals or charges may be lower and have a gap.", "With spin–orbit coupling, Ir's spin density can point many ways within each atom, and r²SCAN has no unique form for that. The run with it takes the locally collinear form, which follows the spin's direction at each point. The gap and Ir's spin can depend strongly on that choice, and on the code. The projected form, which is the DFT code's default and takes only the spin along one axis, tends to give narrower gaps, and the multicollinear form wider ones. None is known to be the most accurate.", "The integral of the spin density's size, whatever its direction, is 5.72 μB per formula unit with the coupling and 5.91 without it."]}}